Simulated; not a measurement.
{"material": "amorphous SiO₂/largely crystalline HfO₂ with an oxide layer of Ra, at 3.6×10¹⁴ cations/cm²", "family": "thinner and thicker dipole layers between amorphous silica and largely crystalline hafnia", "design": {"dopant": "Ra", "codopant": null, "share": 50, "cations": 4}, "added_cations_1e14_per_cm2": {"Ra": 3.63}, "method": "Learned potentials made this structure. NEP89 quenched the two films, and PET-MAD relaxed them, and then, with every mass set to 25 u, melted the middle of the stack at 5000 K, held it at 3200 K for 4.5 ps, cooled it to 1400 K in 9 ps and then to 100 K, and relaxed it. r²SCAN at 500 eV (PAW, Γ point, dipole correction) then relaxed it for up to 12 steps, towards 0.12 eV/Å. Atoms tagged 0 stayed where the potentials put them, and those tagged 2 moved as one body. The undoped stacks' and crystalline oxides' values were calculated beforehand in the DFT code, with the same PAW files. A threshold shift is the vacuum step of a blank, which is the same stack with a layer of HfO₂, less this stack's. The blank's layer has as many cations as this one. What HSE06 adds to the blank is taken from a blank with eight. No cell was tested for whether bonds still join the silica to the hafnia.", "check_against_measurements": "At this dose the method failed its check. With La, Al and Y, mean shifts from the blank were 0.165 V off, where predicting no shift gives 0.166, though the three came out in the measured order. From the stack with no layer, which wasn't the check's zero, they were 0.05 V off. The measured values were interpolated or scaled from other doses, and the other elements and quantities are unchecked at this one. No measured shift was compared for Ra.", "limits": "There is no silicon channel, gate metal or fixed charge, and the layer was put at the interface by hand. The potentials have no explicit long-range electrostatics. PET-MAD's energies favour large dipoles more than r²SCAN's do, so it probably exaggerates differences between layers. The slab's free faces can set its gap. The melt's height is fixed by an assumed volume for each oxide, which the added thickness mostly repeats.", "note": "This is one small glass. Its step scatters from glass to glass by 0.6 to 1.2 V, depending on the layer, so only the mean of many is a prediction. A state's shares are as the DFT code divides it among the atoms, and another division would give other shares.", "zero_of_the_shifts": "The blank only adds HfO₂ to HfO₂, which should shift nothing, yet its vacuum step lies 0.21 ± 0.05 V from that of the stack with no layer, for an unknown cause. So the zero of these shifts is unsure by about that much, and those from the blank were mostly more negative than the measured ones.", "threshold_shift_of_all_cells_V": {"mean": -0.875, "standard_error": 0.082, "cells": 128, "mean_from_the_stack_with_no_layer": -0.662}, "r2SCAN": {"vacuum_step_hafnia_less_silica_eV": 0.72, "slab_gap_eV": 3.074, "highest_filled_state_shares": {"O": 0.93, "Si": 0.0, "Hf": 0.04, "Ra": 0.03}, "lowest_empty_state_shares": {"O": 0.71, "Si": 0.27, "Hf": 0.0, "Ra": 0.02}, "threshold_shift_V": -2.094, "largest_force_left_eV_per_angstrom": 0.053, "dopants": {"Ra": {"effective_coordination_number": 4.65, "oxygen_bond_angstrom": 2.712, "share_of_its_oxygens_on_Si": 0.38, "share_of_its_oxygens_on_Hf": 0.62}}, "Si_O_Si_bridges": 47, "oxygens_on_one_Si": 2, "O_O_bonds": 0}, "structure_from_the_learned_potentials": {"cell_angstrom": [10.5, 10.5, 28.0], "elements": "O O O O Si O Si O O O O O Si O O Si Si Si O Si Si O O O Si O Si O O Si O O O Si O O O O O Si Si O O Si O O O O O Si Si O O O O O O Si Si O Si O O O Si Si O O Si O O Si O Hf Hf O O O O O O O O O O O O Hf O O Hf Hf O O O Hf Hf O O Hf O Hf Hf O Hf Hf Hf Hf O O Hf O Hf O O O O O O O O O O Hf O O O O Hf Hf Hf Hf O O O O Hf O Hf O O Hf O O O O O Ra Ra Ra O Ra", "tags": "01001111001000010100011011110001001000001110110010001011111100011010110121211222221112211222122211121112112111222212111121112122211212222221211111111111", "positions_angstrom": [[7.958, 3.794, 7.472], [6.085, 8.502, 9.895], [5.118, 6.359, 5.172], [9.864, 5.05, 5.921], [2.873, 9.766, 9.313], [0.755, 2.842, 9.593], [3.336, 4.478, 10.888], [6.369, 10.084, 11.947], [9.252, 0.925, 7.623], [0.346, 1.408, 5.49], [4.906, 4.233, 11.442], [6.62, 9.999, 7.486], [1.799, 3.466, 8.434], [5.679, 4.941, 7.26], [5.818, 0.955, 5.313], [0.206, 7.766, 11.904], [1.825, 1.175, 6.168], [5.968, 8.555, 11.505], [1.164, 7.209, 6.378], [4.845, 2.131, 5.863], [5.746, 4.946, 5.628], [6.524, 3.676, 9.534], [6.746, 2.282, 11.714], [1.703, 10.051, 6.173], [0.9, 1.357, 10.211], [4.546, 7.991, 12.138], [8.087, 6.378, 11.606], [7.464, 4.872, 11.8], [5.318, 7.782, 7.501], [0.31, 5.913, 6.952], [3.46, 8.271, 5.827], [2.411, 3.936, 12.022], [8.858, 8.914, 8.652], [5.643, 9.071, 8.435], [2.81, 8.889, 10.647], [2.117, 8.838, 8.252], [7.311, 4.863, 5.163], [4.976, 3.59, 5.111], [1.847, 2.175, 7.456], [2.095, 8.552, 6.653], [9.414, 7.498, 9.212], [0.015, 0.772, 14.267], [7.698, 0.546, 9.856], [9.296, 1.217, 5.994], [7.032, 0.869, 15.593], [3.105, 3.894, 9.343], [4.357, 10.012, 8.752], [9.771, 6.56, 7.978], [8.286, 6.666, 10.039], [6.4, 3.652, 7.944], [5.002, 7.804, 5.901], [8.697, 2.614, 5.417], [0.13, 7.745, 10.279], [8.28, 0.032, 5.444], [10.252, 0.283, 9.837], [8.708, 0.738, 12.342], [3.315, 6.143, 10.716], [8.953, 0.029, 8.918], [7.37, 0.798, 11.424], [1.733, 7.388, 12.388], [6.719, 10.214, 5.848], [3.318, 1.574, 5.59], [5.481, 2.404, 7.373], [0.808, 1.27, 11.847], [10.272, 0.375, 12.766], [8.514, 4.124, 5.975], [2.292, 0.708, 9.705], [6.064, 8.851, 5.224], [6.406, 3.774, 11.115], [7.038, 7.506, 12.172], [1.253, 4.799, 7.685], [3.087, 7.543, 11.45], [6.262, 2.405, 21.065], [8.746, 9.412, 18.752], [7.727, 2.402, 22.458], [9.88, 4.184, 19.101], [2.314, 4.116, 18.746], [1.009, 5.905, 21.068], [1.009, 9.41, 21.065], [1.012, 2.408, 21.075], [8.985, 9.418, 20.867], [3.773, 7.659, 22.824], [7.639, 0.682, 18.814], [10.356, 9.24, 12.488], [4.86, 7.644, 19.199], [6.579, 4.151, 22.887], [3.736, 9.419, 20.868], [0.969, 0.604, 17.582], [7.508, 3.022, 17.577], [3.771, 4.157, 22.834], [5.149, 7.653, 21.358], [7.732, 5.902, 22.456], [10.183, 7.694, 19.214], [1.334, 7.658, 22.877], [8.987, 2.406, 20.876], [5.143, 0.655, 21.357], [5.894, 4.163, 17.248], [6.34, 7.507, 15.523], [10.081, 6.066, 17.185], [10.393, 0.658, 21.36], [4.863, 0.65, 19.21], [6.177, 7.603, 17.53], [3.569, 9.419, 18.74], [6.584, 7.653, 22.883], [3.435, 5.88, 18.739], [6.177, 0.587, 17.352], [7.732, 9.407, 22.454], [3.506, 2.357, 18.691], [10.174, 0.608, 19.216], [2.156, 2.19, 17.029], [2.481, 5.905, 22.454], [6.259, 9.404, 21.068], [2.48, 2.406, 22.462], [9.019, 4.157, 22.831], [2.076, 6.032, 17.078], [1.328, 0.655, 22.886], [10.13, 2.259, 17.196], [2.34, 0.632, 19.04], [4.714, 5.965, 17.178], [7.392, 9.285, 17.242], [9.018, 0.655, 22.832], [2.353, 7.665, 19.038], [4.853, 4.155, 19.154], [8.842, 6.042, 18.765], [6.576, 0.655, 22.883], [2.112, 9.402, 17.142], [3.77, 0.658, 22.83], [1.331, 4.159, 22.889], [10.396, 7.658, 21.355], [8.902, 2.305, 18.766], [0.97, 7.702, 17.604], [10.395, 4.155, 21.363], [7.239, 5.688, 17.648], [8.986, 5.908, 20.871], [9.024, 7.659, 22.824], [3.739, 5.903, 20.871], [2.48, 9.41, 22.452], [3.736, 2.41, 20.876], [5.144, 4.152, 21.362], [4.883, 2.295, 17.193], [6.26, 5.901, 21.072], [0.836, 4.266, 17.231], [4.914, 9.423, 17.24], [0.728, 4.024, 15.328], [5.969, 4.206, 15.287], [10.094, 9.376, 17.18], [7.66, 7.696, 19.061], [8.377, 2.978, 14.924], [8.193, 9.136, 14.879], [4.59, 6.147, 14.539], [9.513, 6.705, 12.384], [2.296, 2.504, 14.224]]}, "structure_after_r2SCAN": {"cell_angstrom": [10.5, 10.5, 28.0], "elements": "O O O O Si O Si O O O O O Si O O Si Si Si O Si Si O O O Si O Si O O Si O O O Si O O O O O Si Si O O Si O O O O O Si Si O O O O O O Si Si O Si O O O Si Si O O Si O O Si O Hf Hf O O O O O O O O O O O O Hf O O Hf Hf O O O Hf Hf O O Hf O Hf Hf O Hf Hf Hf Hf O O Hf O Hf O O O O O O O O O O Hf O O O O Hf Hf Hf Hf O O O O Hf O Hf O O Hf O O O O O Ra Ra Ra O Ra", "tags": "01001111001000010100011011110001001000001110110010001011111100011010110121211222221112211222122211121112112111222212111121112122211212222221211111111111", "positions_angstrom": [[7.958, 3.794, 7.472], [6.083, 8.476, 9.87], [5.118, 6.359, 5.172], [9.864, 5.05, 5.921], [2.869, 9.779, 9.325], [0.769, 2.83, 9.602], [3.36, 4.504, 10.84], [6.344, 10.038, 11.918], [9.252, 0.925, 7.623], [0.346, 1.408, 5.49], [4.935, 4.28, 11.339], [6.62, 9.999, 7.486], [1.799, 3.466, 8.434], [5.679, 4.941, 7.26], [5.818, 0.955, 5.313], [0.209, 7.707, 11.879], [1.825, 1.175, 6.168], [5.959, 8.501, 11.488], [1.164, 7.209, 6.378], [4.845, 2.131, 5.863], [5.746, 4.946, 5.628], [6.559, 3.6, 9.516], [6.726, 2.243, 11.704], [1.703, 10.051, 6.173], [0.908, 1.352, 10.267], [4.538, 7.937, 12.089], [8.095, 6.333, 11.579], [7.5, 4.82, 11.748], [5.318, 7.782, 7.501], [0.31, 5.913, 6.952], [3.46, 8.271, 5.827], [2.452, 3.996, 11.998], [8.858, 8.914, 8.652], [5.643, 9.071, 8.435], [2.795, 8.897, 10.644], [2.117, 8.838, 8.252], [7.311, 4.863, 5.163], [4.976, 3.59, 5.111], [1.847, 2.175, 7.456], [2.095, 8.552, 6.653], [9.404, 7.49, 9.217], [-0.001, 0.557, 14.344], [7.736, 0.535, 9.879], [9.296, 1.217, 5.994], [6.488, 0.649, 15.377], [3.122, 3.883, 9.296], [4.357, 10.012, 8.752], [9.771, 6.56, 7.978], [8.272, 6.644, 10.006], [6.4, 3.652, 7.944], [5.002, 7.804, 5.901], [8.697, 2.614, 5.417], [0.141, 7.704, 10.248], [8.28, 0.032, 5.444], [10.306, 0.263, 9.797], [8.677, 0.679, 12.398], [3.311, 6.162, 10.576], [8.977, 0.025, 8.936], [7.365, 0.756, 11.453], [1.746, 7.334, 12.338], [6.719, 10.214, 5.848], [3.318, 1.574, 5.59], [5.481, 2.404, 7.373], [0.756, 1.216, 11.89], [10.242, 0.277, 12.825], [8.514, 4.124, 5.975], [2.316, 0.726, 9.737], [6.064, 8.851, 5.224], [6.416, 3.743, 11.1], [7.053, 7.473, 12.121], [1.253, 4.799, 7.685], [3.087, 7.52, 11.389], [5.701, 2.166, 20.844], [8.214, 9.18, 18.527], [7.166, 2.163, 22.237], [9.33, 3.934, 18.893], [1.785, 3.908, 18.545], [0.448, 5.666, 20.848], [0.448, 9.17, 20.844], [0.451, 2.169, 20.854], [8.424, 9.179, 20.646], [3.212, 7.42, 22.603], [7.109, 0.443, 18.627], [10.332, 9.17, 12.438], [4.324, 7.414, 18.978], [6.018, 3.911, 22.666], [3.175, 9.18, 20.648], [0.427, 0.375, 17.298], [6.923, 2.728, 17.368], [3.21, 3.918, 22.614], [4.588, 7.414, 21.138], [7.171, 5.663, 22.236], [9.645, 7.456, 18.996], [0.773, 7.418, 22.656], [8.426, 2.167, 20.655], [4.582, 0.416, 21.136], [5.343, 3.915, 17.012], [5.904, 7.258, 15.332], [9.558, 5.818, 16.97], [9.832, 0.419, 21.139], [4.316, 0.422, 18.994], [5.674, 7.366, 17.304], [3.032, 9.188, 18.507], [6.024, 7.414, 22.662], [2.913, 5.663, 18.521], [5.66, 0.37, 17.136], [7.171, 9.168, 22.233], [2.956, 2.125, 18.487], [9.649, 0.377, 18.964], [1.594, 2.013, 16.858], [1.92, 5.666, 22.233], [5.698, 9.165, 20.848], [1.919, 2.167, 22.242], [8.458, 3.918, 22.61], [1.564, 5.821, 16.865], [0.767, 0.416, 22.665], [9.558, 2.033, 16.951], [1.79, 0.387, 18.774], [4.197, 5.732, 16.97], [6.848, 9.082, 17.052], [8.458, 0.415, 22.611], [1.813, 7.437, 18.838], [4.31, 3.906, 18.936], [8.315, 5.792, 18.545], [6.015, 0.416, 22.662], [1.582, 9.145, 16.914], [3.209, 0.419, 22.61], [0.77, 3.92, 22.668], [9.836, 7.419, 21.134], [8.355, 2.066, 18.542], [0.443, 7.463, 17.402], [9.834, 3.915, 21.142], [6.706, 5.404, 17.475], [8.425, 5.669, 20.65], [8.463, 7.42, 22.604], [3.178, 5.664, 20.65], [1.92, 9.171, 22.232], [3.176, 2.171, 20.656], [4.583, 3.912, 21.141], [4.29, 2.053, 16.951], [5.699, 5.662, 20.851], [0.339, 4.023, 17.007], [4.371, 9.207, 17.01], [0.36, 3.822, 15.118], [5.328, 3.943, 15.064], [9.556, 9.13, 16.941], [7.143, 7.451, 18.82], [7.977, 2.76, 14.806], [7.788, 8.964, 14.739], [3.94, 5.997, 14.426], [9.525, 6.64, 12.338], [2.282, 2.359, 14.28]]}, "run_times": ["melt and quench of 2 cells with the learned potential PET-MAD, 64 runs (152 atoms): 1,861 to 4,522 s each on 4 vCPUs (AMD EPYC, Intel Xeon).", "r²SCAN relaxation, 128 runs (152 atoms): 225 to 1,373 s each on 16 vCPUs (AMD EPYC, Intel Xeon).", "HSE06 single point, 4 runs (152 atoms): 377 to 443 s each on 16 vCPUs (AMD EPYC)."]}